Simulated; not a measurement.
{"formula": "CsNaTiO3", "space_group": "Cmcm", "property": "point defect", "of": {"defect": "interstitial H"}, "method": {"name": "r²SCAN supercell at one k-point, searched from several starting structures in PBEsol, relaxed in VASP, given its energies by single points in our DFT code, corrected for its size, and set against HSE06's band edges", "program": "VASP 6.6.1 for the supercells' structures, with our DFT code for their energies, our DFT code for the band edges and the permittivity, and pydefect 0.10.1 for the correction", "known_error": "This sort of defect wasn't checked systematically, but donors' levels deeper than 0.1 eV were 0.4 eV from measured ones on average, and anion vacancies' 0.6 eV; formation energies were 0.5 eV off for Schottky and Frenkel pairs, nearly all in halides, and a like calculation of neutral oxygen vacancies was 0.8 eV off. All those tests but the oxygen vacancies' had VASP's energies for the supercells, and not our DFT code's. The cells weren't relaxed again in our DFT code, which would usually change the energies only slightly. A capture's relaxation and emission peak are more sensitive to that."}, "notes": ["Charges from +1 to −1 were calculated, in a supercell of 72 atoms whose images lie 11.2 Å apart. There, at one mean-value k-point, away from Γ, VASP relaxed twelve defect structures with PBEsol, and then, with r²SCAN, the best at each charge that the defect held. A relaxation stops, often at its first step in the second functional, once it is predicted to gain under 4 meV more in the first or 8 meV in the second, and that gain is counted. One that runs out of steps may have up to 50 meV left. The size correction (after Kumagai and Oba) uses a static permittivity of 7.4 to 16.1 by axis.", "The remaining notes are on the crystal's structure and ground state.", "In a wide-gap oxide of Ti, V, Nb, Ta, Mo or W, the gap in r²SCAN is typically 0 to 15% below the measured edge of absorption, by our tests."], "caution": "Some of these results are doubtful; see the notes after them.", "structure": {"cell": {"a": 6.007, "b": 11.207, "c": 5.627}, "sites": [["Cs", "4c", 0, 0.2317, 0.25], ["Na", "4c", 0, 0.9265, 0.25], ["Ti", "4c", 0, 0.5484, 0.25], ["O", "4c", 0, 0.7045, 0.25], ["O", "8e", 0.2885, 0, 0]], "relaxed_in": "r²SCAN", "starting_structure": "a calculated one from the Materials Project"}, "values": {"host_band_gap_eV": 5.16, "stable_charges": [1, 0, -1], "transition_levels": [{"charges": "+1/0", "above_valence_band_eV": 3.95, "below_conduction_band_eV": 1.21, "kind": "electron localised at the defect"}, {"charges": "0/-1", "above_valence_band_eV": null, "below_conduction_band_eV": null}], "formation_energy_with_fermi_level_at_valence_band_top_eV": {"+1": -1.66, "0": 2.3, "-1": 6.55}, "formation_energy_with_fermi_level_in_mid_gap_eV": 0.93, "growth_for_these_energies": {"favours_the_defect": "most", "chemical_potentials_from_elements_at_0_K_eV": {"H": -0.71}, "in_equilibrium_with": ["H₂ gas at 1000 K and 1 bar"]}, "unpaired_electrons": {"+1": 0, "0": 1, "-1": 0}, "capture_of_a_carrier": {"charge_before": 0, "captures": "hole", "zero_phonon_line_eV": 3.95, "relaxation_energy_eV": 0.92, "mean_phonon_energy_meV": 72, "huang_rhys_factor": 12.8, "classical_barrier_to_nonradiative_capture_eV": 2.51, "emission_peak_if_radiative_eV": 3.04, "emission_width_at_300_K_eV": 0.64}}, "ground_state": {"method": "r²SCAN", "program": "our DFT code", "energy_above_hull_meV_per_atom": 0, "magnetic_order": "none"}, "notes_on_the_results": {"notes": ["Aligned by the mean electrostatic potential, HSE06's valence-band top lies 0.71 eV below r²SCAN's, and its conduction-band bottom 0.53 eV above r²SCAN's, whose gap is 3.92 eV with the supercell's settings. Unless it is said below, a deep level stays put while those edges move, so its depth changes by that edge's shift.", "The formation energies and levels are from single points in our DFT code with r²SCAN, at the same k-point, on the structures that VASP relaxed: the perfect cell's and the defect's at charges of +1, 0 and −1, and also as the trapped electron distorts it. The elements' energies are our DFT code's too, as the chemical potentials are. The structures, the spins, the orbitals that decide which states count and the relaxation that follows a capture are VASP's. So are r²SCAN's own gap and band edges above, and the energy by which the perfect crystal traps a carrier, which therefore compares only roughly with the energies here.", "At the level (+1/0) the electron is localised on a single Ti (one with 5 O neighbours). Its energy is taken from the orbital that it fills, in the distorted cell with that orbital empty, since r²SCAN would spread it out, and moves with the conduction-band bottom from r²SCAN to HSE06. The level (0/−1) isn't settled, since if the localised electron comes out too deep, it comes out too near the conduction band. The crossing (+1/−1) doesn't depend on that, and lies 4.10 eV above the valence-band top.", "At a charge of +1, it has 1 O at 0.97 Å. At a charge of −1, it has 2 Ti at 1.85 to 1.92 Å, 2 O at 2.19 Å and 1 Cs at 2.37 Å. At a charge of 0 the defect has the localised electron. 76% of its orbital is on one Ti, with 14% in all on two more Ti nearby. The first Ti's 5 bonds to O, of 1.75 to 2.02 Å, lengthen by between 0.03 and 0.10 Å.", "At a charge of 0 the defect can capture a hole from the valence-band top, which frees 3.95 eV. The atoms then move, by 1.5 amu^½ Å in mass-weighted distance, and give 0.92 eV to phonons, so the emission peaks at 3.04 eV. Of that relaxation, 0.35 eV is the correction for the cell's size, mostly for the ions' polarisation beyond it. The motion and its forces are only those within the cell. By the forces that set off that motion, the phonons' mean energy is 72 meV, and so the Huang–Rhys factor is 13. That makes the band 0.60 eV wide at half its height in the cold, and 0.64 eV at 300 K. The two states' parabolas cross 2.5 eV up, which is the classical barrier to capture without light. Any error in HSE06's gap passes into these energies. Stiff modes rule the phonons' mean energy, so the Huang–Rhys factor is a lower bound. The hole is taken from its band's edge, though by this method it first traps itself in this crystal, by 0.64 eV, which would lower the zero-phonon line by as much. In our tests in GaN, this method's emission peaks were 0.15 to 0.9 eV too low.", "By this method an electron also traps itself in the perfect crystal, by 0.57 eV, so no more than the rest of its depth binds it to the defect.", "These numbers aren't settled, and are only for information. Counted from the valence-band top, the runs put the level (0/−1) at 4.25 eV.", "H₂ is taken as no richer than at 1000 K and 1 bar, and all else is at 0 K. Steam and hydrogen's other gaseous compounds are counted only as solids at 0 K, so in a crystal that hydrogen reduces easily the true formation energy is higher. With the Fermi level less than 1.66 eV above the valence-band top its energy is below zero, so it would form until it had pushed the Fermi level back.", "The charge 0 is stable by only 0.15 eV, which is within this method's error, so it may not be stable at all. Only its likeliest places were calculated, so a lower one may have been missed. Only the nearest neighbours are listed, so longer bonds may be left out. In such a compound of Ti, HSE06's gap may be too wide as well as too narrow, and the levels' depths err with it. The edges' error also passes into the formation energies of charged states, and of those with a shallow or localised carrier."]}, "run_times": {"this_property": ["Our DFT code, r²SCAN single point (12 atoms, 48 k-points): 11 s on 4 vCPUs (Intel Xeon).", "Our DFT code, HSE06 single point with band energies, 2 runs (12 atoms, 36 k-points, bands at 1 k-point): 20 s each on 16 vCPUs (AMD EPYC).", "Our DFT code, r²SCAN single point with band energies (12 atoms, 90 k-points, bands at 4 k-points): 15 s on 4 vCPUs (Intel Xeon).", "Our DFT code, r²SCAN DFPT Γ-point phonons, permittivity and Born charges with their ground state (12 atoms, 48 k-points, further k-points of its own for the field's response): 19 s on 16 vCPUs (AMD EPYC).", "pydefect, finite-size charge corrections, 19 runs: 1 to 3 s each on 4 vCPUs, summing to 48 s.", "Our DFT code, r²SCAN single point, 5 runs (1 k-point): from 35 s (73 atoms, charged cell) to 67 s (73 atoms, spin-polarised) on 4 vCPUs (Intel Xeon), summing to 3.7 min.", "Our DFT code, r²SCAN single point with band energies (12 atoms, 90 k-points, bands at 16 k-points): 13 s on 4 vCPUs (Intel Xeon).", "Its runs, timed or not, include those on the perfect crystal, and any on an element, but not those behind its hull of competing phases."]}}